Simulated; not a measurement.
{"formula": "(NH4)2SrFe(CN)6", "space_group": "P2_1/c", "property": "Bader charges", "method": {"name": "r²SCAN+rVV10, with Bader's analysis of the density", "program": "our DFT code", "known_error": "In our tests on over 100 crystals, our DFT code's and VASP's mean charges of an element differed by 0.01 e in the median, and by about 0.3 e at most, in perchlorates, where our DFT code's match a calculation with all the electrons."}, "notes": ["Sites are numbered by element in the order of the structure's list, and are given only where an element's atoms differ by 0.05 e or more.", "A Bader charge is not an oxidation state: in a salt it's usually smaller, and in an alloy it also counts how the atoms share the space.", "Our own script averages the atoms' charges, and gives any maximum of the density on a bond between two like atoms of a non-metal or metalloid to those atoms.", "The remaining notes are on the crystal's structure and ground state.", "The gap in r²SCAN+rVV10 is typically 20 to 30% too narrow, by our tests."], "values": {"mean_charges_e": {"Sr": 1.69, "Fe": 1.04, "C": 0.85, "N": -1.48, "H": 0.5}, "charges_of_unlike_sites_e": {"N1": -1.59, "N2": -1.57, "N3": -1.18, "N4": -1.58}, "mean_basin_volumes_Å3": {"Sr": 18.1, "Fe": 7.8, "C": 10.8, "N": 21.6, "H": 2.9}}, "structure": {"cell": {"a": 7.386, "b": 7.401, "c": 13.087, "beta": 124.45}, "sites": [["Sr", "2a", 0, 0, 0], ["Fe", "2d", 0.5, 0, 0.5], ["C", "4e", 0.2775, 0.0268, 0.3326], ["C", "4e", 0.305, 0.6179, 0.0265], ["C", "4e", 0.4167, 0.2207, 0.5322], ["N", "4e", 0.1352, 0.0502, 0.2281], ["N", "4e", 0.1843, 0.6867, 0.0458], ["N", "4e", 0.238, 0.0369, 0.7499], ["N", "4e", 0.3627, 0.1423, 0.0523], ["H", "4e", 0.1174, 0.0003, 0.7627], ["H", "4e", 0.2075, 0.5255, 0.171], ["H", "4e", 0.2333, 0.1748, 0.7408], ["H", "4e", 0.389, -0.0058, 0.8254]], "relaxed_in": "r²SCAN+rVV10", "starting_structure": "a measured one from the Crystallography Open Database"}, "ground_state": {"method": "r²SCAN+rVV10", "program": "our DFT code", "energy_above_hull_meV_per_atom": 107, "magnetic_order": "none"}, "notes_on_the_results": {"notes": ["The basins leave out 3% of the cell, where the density is under 0.001 electrons per bohr³."]}, "run_times": {"this_property": ["Our DFT code, r²SCAN+rVV10 single point with Bader charges (48 atoms, 72 k-points): 33 s on 16 vCPUs (AMD EPYC)."]}}